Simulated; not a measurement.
{"formula": "HfCu4In", "space_group": "F-43m", "property": "Bader charges", "method": {"name": "r²SCAN, with Bader's analysis of the density", "program": "our DFT code", "known_error": "In our tests on over 100 crystals, our DFT code's and VASP's mean charges of an element differed by 0.01 e in the median, and by about 0.3 e at most, in perchlorates, where our DFT code's match a calculation with all the electrons."}, "notes": ["A Bader charge is not an oxidation state: in a salt it's usually smaller, and in an alloy it also counts how the atoms share the space.", "Our own script averages the atoms' charges, and gives any maximum of the density on a bond between two like atoms of a non-metal or metalloid to those atoms.", "Electrons between the atoms, as in an electride, count as an atom's unless the density has a maximum there.", "The values leave out spin–orbit coupling."], "structure": {"cell": {"a": 7.013}, "sites": [["Hf", "4a", 0, 0, 0], ["Cu", "16e", 0.6254, 0.6254, 0.6254], ["In", "4c", 0.25, 0.25, 0.25]], "relaxed_in": "r²SCAN", "starting_structure": "a calculated one from the Alexandria database"}, "values": {"mean_charges_e": {"Hf": 1.51, "Cu": -0.39, "In": 0.07}, "mean_basin_volumes_Å3": {"Hf": 14.6, "Cu": 13.3, "In": 18.2}}, "ground_state": {"method": "r²SCAN", "program": "our DFT code", "energy_above_hull_meV_per_atom": 18, "magnetic_order": "none"}, "run_times": {"this_property": ["Our DFT code, r²SCAN single point with Bader charges (6 atoms, 1,024 k-points): 15 s on 4 vCPUs (AMD EPYC)."]}}